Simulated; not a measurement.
{"title": "On NiCl₂(10-14), one Ni atom takes 1 acnac in exchange for the surface's halide", "sort": "ligand exchange", "process": "A model of a step in thermal atomic layer etching. Materials and reagents are varied systematically, so this pair needn't be a known or workable etch.", "surface": "NiCl₂(10-14). The reacting atom is one of the top Ni atoms, chosen for its low coordination. It starts with 5 Cl as neighbours, of which no Cl is terminal.", "notation": "Each energy is that of its equation's right side less the left, so it's negative where energy is released. What isn't in square brackets is a gas. acnac is 4-iminopent-2-en-2-olate.", "series": [{"series": "On chlorides, heavier halides and chlorinated surfaces, a metal atom takes 1 acnac in exchange for the surface's halide", "what_changes": "the surface", "here": "NiCl₂(10-14)"}, {"series": "On the (10-14) face of a dichloride of the CdCl₂ type, a metal atom takes 1 acnac in exchange for the surface's halide", "what_changes": "the compound", "here": "NiCl₂"}, {"series": "On NiCl₂(10-14), one Ni atom takes 1 of an anionic ligand in exchange for the surface's halide", "what_changes": "the ligand", "here": "acnac"}, {"series": "On NiCl₂(10-14), one Ni atom takes one acnac after another", "what_changes": "their number", "here": 1}], "method": {"slab": "The slab was cut from the crystal, at r²SCAN+rVV10's lattice, as a stoichiometric and nonpolar one whose ending the learned potential PET-MAD chose. Both its sides were relaxed in r²SCAN+rVV10 before its lowest atoms were held. Its ions start in high spin, all parallel. The searches for lower electronic states keep that order, and no Hubbard U is used. For this record DFT relaxed all but the 18 held atoms of the slab's 72 (Ni₂₄Cl₄₈), in a periodic cell of 12.48 by 12.48 Å at 112° (1.44 nm²) that is 27.5 Å high.", "dft": "Plane-wave PAW DFT in our DFT code, with a cutoff of 570 eV (around which the plane waves fade out), the Γ point alone, Gaussian smearing of 0.02 eV and a dipole correction. Each gas is one molecule in a box, at the same cutoff. Structures were converged on r²SCAN+rVV10's own forces, to 0.03 eV/Å unless a doubt says otherwise, by our optimiser, in which a learned potential only chooses the next point. Each energy is then a single point with a search for lower electronic states, magnetic ones included. The values in HSE06-D3(BJ), rev-vdW-DF2, RPBE and ωB97M-V are such single points on r²SCAN+rVV10's structures, and not those methods' own minima or saddles. RPBE has no dispersion term, so can put a state that dispersion binds, as it does a large adsorbed molecule, far too high.", "search": "Each changed surface was searched with the potential PET-MAD-S 1.6, learned from r²SCAN without spin, with D3(BJ) added, in 384 to 480 relaxations from random starts, short hot dynamics, ligands placed anew and hops of anions. That potential was shown Mg in place of Ni, and Zn for the reacting atom, and in a second search Ni itself there, for low spin. The lowest forms were then annealed and ranked again by a second learned potential, for further starts. Only forms in which every ligand is whole and bonded to the reacting atom, and no other metal atom has moved by over 1.6 Å, were counted. Those counts include a deeper search, from new starts and with more moves of anions, for the surface without its Ni atom and 2 Cl. The vacancy was also searched without the limit on moves, which gained 0.1 eV at most. Molecules' shapes and spins were searched with the learned potential OrbMol-v2. DFT relaxed the lowest one or few of each, and its own lowest is given. A lower form may exist.", "crystal": "The bulk crystal is NiCl₂ in the space group R-3m, relaxed in r²SCAN+rVV10, with a 7×7×7 mesh of k-points. It starts as a ferromagnet, and its largest moment in μB ends at 1.7 in HSE06-D3(BJ), 1.5 in RPBE, 1.4 in rev-vdW-DF2, 1.6 in r²SCAN+rVV10 and 1.7 in ωB97M-V."}, "known_errors": ["This sort missed our check against the temperatures at which chlorosilanes and TiCl₄ begin to etch fluoride powders, which tests only an order. Over 17 cases, the energy of an atom's whole removal from one flat face in r²SCAN+rVV10 put 28 of 38 like pairs (74%) in the measured order, where the mark was 75% and chance gives 50%. Those cases rest on seven slabs, and no other ligand or sort of surface was tested.", "A search with twice the effort and another seed led DFT to a form of one of the changed surfaces over 0.1 eV lower in 11 of 46 repeated cases (by up to 1.33 eV). Those repeats were made without any deeper search. On halides, slabs with 1.5 to 2.1 times the atoms changed 12 cases' energies by 0.076 eV on average (2.1% of their mean size), and by at most 0.22. VASP, on the same structures and where it found the same total moments, changed 26 cases' energies by 0.035 eV on average (1.3% of their mean size), and by at most 0.18. A finer k-mesh changed 24 cases' energies by 0.007 eV on average (0.2% of their mean size), and by at most 0.08.", "With two or more ligands on the atom, one search alone can miss a far lower form. ", "Molecules and crystals passed our check of the changes between like cases, against measured or tabulated enthalpies, which include the vibrations that these energies lack. r²SCAN+rVV10's mean errors, with their shares of the enthalpies' mean size, were 0.17 eV (5%) for 19 sublimations of halides, 0.10 eV (9%) for 13 gaseous dimers and adducts, 0.31 eV (33%) for 9 gas reactions that each exchange two to four F for Cl (half of it from InF₃ alone) and 0.33 eV (35%) for 4 reactions that form gaseous acetylacetonates. In the first two groups its values mostly lie above the enthalpies. On r²SCAN+rVV10's structures the four shares were 4, 8, 50 and 52% in HSE06-D3(BJ); 11, 10, 39 and 46% in rev-vdW-DF2; 43, 42, 41 and 53% in RPBE; 4, 5, 35 and 24% in ωB97M-V.", "Energies are electronic ones, extrapolated to no smearing, with no zero-point, thermal or entropy terms and no spin–orbit coupling. They hold for this slab and coverage, and the slab's size wasn't varied for this case.", "These are differences between minima. No barrier was calculated, nor any decomposition of the ligands, and each gas is the one written molecule, though some would condense or form larger ones."], "values": [{"quantity": "energy to take up the last ligand from its acid", "definition": "[the starting surface] + Hacnac → [the surface with 1 acnac on its Ni atom and 1 Cl fewer] + HCl", "eV": {"r²SCAN+rVV10": 0.0, "HSE06-D3(BJ)": 0.23, "rev-vdW-DF2": 0.02, "RPBE": 0.85, "ωB97M-V": 0.02}, "agreement": "The 4 methods with dispersion span 0.23 eV."}, {"quantity": "energy for the atom to leave with its ligands", "definition": "[the surface with 1 acnac on its Ni atom and 1 Cl fewer] → [the surface without its Ni atom and 2 Cl] + NiCl(acnac)", "eV": {"r²SCAN+rVV10": 3.02, "HSE06-D3(BJ)": 2.72, "rev-vdW-DF2": 2.45, "RPBE": 0.43, "ωB97M-V": 3.06}, "agreement": "The 4 methods with dispersion agree on the sign, and span 0.61 eV, or 20% of r²SCAN+rVV10's value. RPBE, without dispersion, has the same sign as r²SCAN+rVV10."}, {"quantity": "energy for the atom to leave as its plain halide", "definition": "[the starting surface] → [the surface without its Ni atom and 2 Cl] + NiCl₂", "eV": {"r²SCAN+rVV10": 3.42, "HSE06-D3(BJ)": 3.31, "rev-vdW-DF2": 2.75, "RPBE": 1.39, "ωB97M-V": 3.47}, "agreement": "The 4 methods with dispersion agree on the sign, and span 0.72 eV, or 21% of r²SCAN+rVV10's value. RPBE, without dispersion, has the same sign as r²SCAN+rVV10."}, {"quantity": "energy of the whole removal from this site", "definition": "[the starting surface] + Hacnac → [the surface without its Ni atom and 2 Cl] + NiCl(acnac) + HCl", "eV": {"r²SCAN+rVV10": 3.01, "HSE06-D3(BJ)": 2.95, "rev-vdW-DF2": 2.47, "RPBE": 1.28, "ωB97M-V": 3.08}, "agreement": "The 4 methods with dispersion agree on the sign, and span 0.61 eV, or 20% of r²SCAN+rVV10's value. RPBE, without dispersion, has the same sign as r²SCAN+rVV10."}, {"quantity": "energy of the whole removal from the bulk crystal", "definition": "[one Ni atom's share of the bulk crystal] + Hacnac → NiCl(acnac) + HCl", "eV": {"r²SCAN+rVV10": 2.2, "HSE06-D3(BJ)": 2.21, "rev-vdW-DF2": 1.75, "RPBE": 0.78, "ωB97M-V": 2.24}, "agreement": "The 4 methods with dispersion agree on the sign, and span 0.49 eV, or 22% of r²SCAN+rVV10's value. RPBE, without dispersion, has the same sign as r²SCAN+rVV10."}], "notes": ["For NiCl(acnac), a form whose total moment is 2 μB smaller lies only 0.17 eV higher in r²SCAN+rVV10. The other methods didn't calculate it."], "states": {"about": "All of these are r²SCAN+rVV10's, unless a key names another method. An atom's number is its place in the cell, and a bonded neighbour is any atom within about 1.3 times the sum of the covalent radii. Atoms' moments are Hirshfeld's. A slab's gap and edges are those of the whole thin slab at its k-points, surface states and underside included, so they aren't the material's own. Where a molecule has no bound empty level, its LUMO is a state of its box. The dipole is the whole cell's, and is positive where its positive end is on top. Numbers differ from state to state. Positions are those of the reacting atom, its ligands and their bonded neighbours, or of the atoms around a vacancy, with the vacuum along +z.", "each": [{"state": "the starting surface", "formula": "Ni₂₄Cl₄₈", "bonded_neighbours_Å": {"Ni23": "Cl61 2.30, Cl66 2.30, Cl48 2.32, Cl58 2.41, Cl57 2.41"}, "bonds_that_tie_it_to_the_surface_Å": {"Ni23": [2.3, 2.3, 2.32, 2.41, 2.41]}, "bader_charges_e": {"Ni23": 1.11}, "moments_muB": {"cell": 48.0, "Ni23": 1.62, "sizes on the other Ni": "1.59 to 1.62"}, "gap_eV": {"r²SCAN+rVV10": 1.77, "HSE06-D3(BJ)": 3.66}, "band_edges_from_the_vacuum_eV": {"r²SCAN+rVV10": {"highest_filled": -6.74, "lowest_empty": -4.97}, "HSE06-D3(BJ)": {"highest_filled": -7.54, "lowest_empty": -3.88}}, "dipole_e_Å": 0.0, "positions_Å": "Ni23 9.66 1.98 13.49; Cl48 9.74 2.10 11.17; Cl57 9.17 4.34 13.56; Cl58 12.03 2.41 13.56; Cl61 10.26 -0.20 13.86; Cl66 7.41 1.73 13.87"}, {"state": "the surface with 1 acnac on its Ni atom and 1 Cl fewer", "formula": "Ni₂₄C₅H₈NOCl₄₇", "other_starts_relaxed_by_dft_lie_higher_by_eV": [0.0, 0.0, 0.0, 0.19, 0.19, 0.91, 1.42], "bonded_neighbours_Å": {"Ni23": "N78 2.19, C76 2.29, Cl56 2.37, Cl60 2.37, Cl47 2.40, Cl57 2.46"}, "bonds_that_tie_it_to_the_surface_Å": {"Ni23": [2.37, 2.37, 2.4, 2.46]}, "ligands'_bonds_to_metal_atoms_Å": ["acnac: O72–Ni22 1.97, N78–Ni22 2.03, N78–Ni23 2.19"], "rise_from_its_starting_place_Å": 0.16, "bader_charges_e": {"Ni23": 1.08, "O72": -1.19, "N78": -1.23, "sum over the ligands": -0.43}, "moments_muB": {"cell": 48.0, "Ni23": 1.53, "sizes on the other Ni": "1.58 to 1.62"}, "gap_eV": {"r²SCAN+rVV10": 1.44, "HSE06-D3(BJ)": 3.13}, "band_edges_from_the_vacuum_eV": {"r²SCAN+rVV10": {"highest_filled": -5.78, "lowest_empty": -4.34}, "HSE06-D3(BJ)": {"highest_filled": -6.42, "lowest_empty": -3.29}}, "dipole_e_Å": 0.6, "positions_Å": "Ni22 6.94 4.00 13.75; Ni23 9.64 2.12 13.64; Cl47 9.75 2.11 11.25; Cl56 9.35 4.46 13.49; Cl57 12.07 2.45 13.60; Cl60 10.30 -0.15 13.81; O72 7.39 4.29 15.65; C73 8.27 3.62 16.25; C74 8.95 4.29 17.40; C75 8.63 2.28 15.93; C76 7.91 1.49 15.00; C77 7.64 0.06 15.32; N78 7.47 2.04 13.86; H79 8.23 4.88 17.97; H80 9.48 3.60 18.05; H81 9.68 5.00 16.98; H82 9.19 1.75 16.68; H83 8.37 -0.33 16.02; H84 6.65 0.02 15.78; H85 7.63 -0.57 14.43; H86 6.95 1.38 13.28"}, {"state": "Hacnac", "formula": "C₅H₉NO", "bonded_neighbours_Å": {"H1": "N8 1.02"}, "bader_charges_e": {"H1": 0.51, "O2": -1.21, "N8": -1.28}}, {"state": "HCl", "formula": "HCl", "bonded_neighbours_Å": {"H1": "Cl2 1.28"}, "bader_charges_e": {"H1": 0.29, "Cl2": -0.29}}, {"state": "the surface without its Ni atom and 2 Cl", "formula": "Ni₂₃Cl₄₆", "other_starts_relaxed_by_dft_lie_higher_by_eV": [0.0, 1.11], "bonded_neighbours_Å": {"Cl47": "Ni19 2.32, Ni16 2.32", "Cl57": "Ni23 2.20, Ni19 2.41", "Cl56": "Ni22 2.20, Ni16 2.41", "Ni23": "Cl57 2.20, Cl59 2.24, Cl60 2.29, Cl58 2.30", "Ni22": "Cl56 2.20, Cl63 2.24, Cl54 2.29, Cl45 2.29", "Cl59": "Ni23 2.24, Ni17 2.34", "Ni21": "Cl52 2.36, Cl53 2.37, Cl55 2.38, Cl58 2.40, Cl33 2.40, Cl60 2.44", "Ni17": "Cl61 2.29, Cl33 2.32, Cl59 2.34, Cl48 2.39, Cl60 2.41"}, "moments_muB": {"cell": 46.0, "sizes on the other Ni": "1.59 to 1.64"}, "gap_eV": {"r²SCAN+rVV10": 1.41, "HSE06-D3(BJ)": 3.27}, "dipole_e_Å": 0.2, "positions_Å": "Ni17 15.47 -1.84 13.50; Ni21 15.00 0.59 11.11; Ni22 6.77 4.25 13.47; Ni23 12.85 0.17 13.47; Cl47 9.73 2.09 11.12; Cl56 8.97 4.28 13.61; Cl57 12.05 2.21 13.61; Cl59 13.18 -2.00 13.97"}, {"state": "NiCl(acnac)", "formula": "NiC₅H₈NOCl", "other_starts_relaxed_by_dft_lie_higher_by_eV": [0.17], "bonded_neighbours_Å": {"Ni1": "O3 1.86, N9 1.88, Cl2 2.09"}, "bader_charges_e": {"Ni1": 1.1, "Cl2": -0.61, "O3": -1.19, "N9": -1.25}, "moments_muB": {"molecule": 2.0, "Ni1": 1.58, "Cl2": 0.17, "O3": 0.11}, "homo_lumo_gap_eV": {"r²SCAN+rVV10": 1.72, "HSE06-D3(BJ)": 3.54}, "positions_Å": "Ni1 7.47 10.92 10.65; Cl2 7.99 12.80 11.44; O3 7.77 9.16 11.16; C4 7.97 8.17 10.36; C5 8.25 6.86 11.04; C6 7.92 8.24 8.98; C7 7.59 9.40 8.24; C8 7.51 9.27 6.74; N9 7.35 10.56 8.81; H10 9.14 6.97 11.67; H11 7.42 6.62 11.71; H12 8.40 6.05 10.34; H13 8.10 7.34 8.42; H14 8.47 8.92 6.35; H15 6.76 8.53 6.47; H16 7.27 10.22 6.27; H17 7.13 11.29 8.14"}, {"state": "NiCl₂", "formula": "NiCl₂", "bonded_neighbours_Å": {"Ni1": "Cl3 2.04, Cl2 2.04"}, "bader_charges_e": {"Ni1": 0.99, "Cl3": -0.49}, "moments_muB": {"molecule": 2.0, "Ni1": 1.55, "Cl2": 0.22, "Cl3": 0.22}}]}, "run_times": ["r²SCAN+rVV10 relaxation in our DFT code, with the learned potential PET-MAD choosing the steps, 15 runs (69 to 86 atoms): 149 to 1,915 s each on 16 vCPUs (AMD EPYC, Intel Xeon).", "r²SCAN+rVV10 single point in our DFT code, with a search for lower electronic states, 15 runs (69 to 86 atoms): 85 to 1,202 s each on 16 vCPUs (AMD EPYC, AMD EPYC 9755, Intel Xeon).", "search for low forms with the learned potential PET-MAD and D3(BJ), 4 runs (69 to 86 atoms): 716 to 1,410 s each on 16 vCPUs (AMD EPYC, Intel Xeon).", "search for low forms with the learned potential PET-MAD and D3(BJ), 3 runs (69 to 72 atoms): 618 to 865 s each on 32 vCPUs (AMD EPYC, Intel Xeon).", "rev-vdW-DF2 single point in our DFT code, with a search for lower electronic states, 4 runs (69 to 86 atoms): 80 to 119 s each on 16 vCPUs (AMD EPYC, Intel Xeon 6975P-C).", "RPBE single point in our DFT code, with a search for lower electronic states, 4 runs (69 to 86 atoms): 42 to 109 s each on 16 vCPUs (AMD EPYC, AMD EPYC 9755).", "HSE06-D3(BJ) single point in our DFT code, with a search for lower electronic states, 3 runs (69 to 72 atoms): 21 to 25 s each on one H200.", "ωB97M-V single point in our DFT code, with a search for lower electronic states, 3 runs (69 to 72 atoms): 49 to 63 s each on one H200.", "anneals by molecular dynamics, and relaxations with a learned potential, and not DFT, 3 runs (69 to 86 atoms): 103 to 130 s each on one shared H100.", "HSE06-D3(BJ) single point in our DFT code, with a search for lower electronic states (86 atoms): 23 s on one H100.", "ωB97M-V single point in our DFT code, with a search for lower electronic states (86 atoms): 51 s on one H100.", "search for a molecule's low forms with the learned potential OrbMol-v2, 4 runs (2 to 17 atoms): 9 to 126 s each on 8 vCPUs (AMD EPYC, Intel Xeon).", "r²SCAN+rVV10 relaxation of a molecule in our DFT code, with the learned potential OrbMol-v2 choosing the steps, 5 runs (2 to 17 atoms): 13 to 738 s each on 16 vCPUs (AMD EPYC, Intel Xeon).", "r²SCAN+rVV10 single point of a molecule in our DFT code, with a search for lower electronic states, 3 runs (2 to 16 atoms): 37 to 88 s each on 8 vCPUs (AMD EPYC).", "rev-vdW-DF2 single point of a molecule in our DFT code, with a search for lower electronic states, 3 runs (2 to 16 atoms): 21 to 54 s each on 8 vCPUs (AMD EPYC).", "RPBE single point of a molecule in our DFT code, with a search for lower electronic states, 3 runs (2 to 16 atoms): 9 to 25 s each on 8 vCPUs (AMD EPYC).", "HSE06-D3(BJ) single point of a molecule in our DFT code, with a search for lower electronic states, 2 runs (3 to 16 atoms): 13 to 19 s each on one H200.", "ωB97M-V single point of a molecule in our DFT code, with a search for lower electronic states, 2 runs (3 to 16 atoms): 20 to 22 s each on one H200.", "HSE06-D3(BJ) single point of a molecule in our DFT code, with a search for lower electronic states (2 atoms): 17 s on 8 vCPUs (AMD EPYC).", "ωB97M-V single point of a molecule in our DFT code, with a search for lower electronic states (2 atoms): 60 s on 8 vCPUs (AMD EPYC).", "r²SCAN+rVV10 single point of a molecule in our DFT code, with a search for lower electronic states, 2 runs (17 atoms): 141 to 195 s each on 16 vCPUs (AMD EPYC, Intel Xeon 6975P-C).", "rev-vdW-DF2 single point of a molecule in our DFT code, with a search for lower electronic states (17 atoms): 91 s on 16 vCPUs (AMD EPYC).", "RPBE single point of a molecule in our DFT code, with a search for lower electronic states (17 atoms): 108 s on 16 vCPUs (Intel Xeon).", "HSE06-D3(BJ) single point of a molecule in our DFT code, with a search for lower electronic states (17 atoms): 19 s on one H100.", "ωB97M-V single point of a molecule in our DFT code, with a search for lower electronic states (17 atoms): 56 s on one H100.", "r²SCAN+rVV10 single point of the bulk crystal in our DFT code, with a search for lower electronic states (3 atoms): 4 s on 16 vCPUs (AMD EPYC).", "rev-vdW-DF2 single point of the bulk crystal in our DFT code, with a search for lower electronic states (3 atoms): 5 s on 16 vCPUs (AMD EPYC).", "RPBE single point of the bulk crystal in our DFT code, with a search for lower electronic states (3 atoms): 4 s on 16 vCPUs (AMD EPYC).", "HSE06-D3(BJ) single point of the bulk crystal in our DFT code, with a search for lower electronic states (3 atoms): 46 s on 16 vCPUs (AMD EPYC).", "ωB97M-V single point of the bulk crystal in our DFT code, with a search for lower electronic states (3 atoms): 14 s on one H200."]}